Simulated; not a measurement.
{"formula": "Sc3PtAg2", "space_group": "P4/mmm", "property": "electric field gradients and quadrupole couplings", "method": {"name": "r²SCAN", "program": "dft", "known_error": "These runs use's own PAW data, which differ from the ground state's."}, "notes": ["The gradients are for atoms at rest. Vzz is the tensor's principal value of largest size. A coupling is the size of eQVzz/h, for the isotope's tabulated quadrupole moment Q (Stone, IAEA, INDC(NDS)-0833, 2021). A site's number counts its element's sites in the structure's order.", "Spin–orbit coupling is left out, which can move the gradients at and beside Pt. In our tests it moved some heavy elements' by next to nothing, and Bi's in Bi₂Se₃ by over half.", "We haven't compared a gradient at Pt with measurement, so the known error doesn't cover it."], "caution": "Some of these results are doubtful; see the notes after them.", "structure": {"cell": {"a": 3.355, "c": 10.201}, "sites": [["Sc", "1a", 0, 0, 0], ["Sc", "2g", 0, 0, 0.3457], ["Pt", "1d", 0.5, 0.5, 0.5], ["Ag", "2h", 0.5, 0.5, 0.1709]], "relaxed_in": "r²SCAN", "starting_structure": "a calculated one from the Alexandria database"}, "values": {"sites": {"Sc1": {"Vzz_1e21_V_per_m2": -0.57, "asymmetry": 0.0, "isotope": "45Sc", "quadrupole_coupling_size_MHz": 3.05, "highest_NQR_line_MHz": 0.654}, "Sc2": {"Vzz_1e21_V_per_m2": 0.46, "asymmetry": 0.0, "isotope": "45Sc", "quadrupole_coupling_size_MHz": 2.46, "highest_NQR_line_MHz": 0.526}, "Pt": {"Vzz_1e21_V_per_m2": -6.26, "asymmetry": 0.0, "Vzz_axis": "along c"}, "Ag": {"Vzz_1e21_V_per_m2": null}}}, "ground_state": {"method": "r²SCAN", "program": "dft", "energy_above_hull_meV_per_atom": 44, "magnetic_order": "none"}, "notes_on_the_results": {"notes": ["In 10²¹ V/m², Vzz comes out as +0.62 (asymmetry 0.00) at Ag. That isn't given as a value, since it changes much with the k-points.", "At Pt, a coarser mesh of k-points changes the gradient by 8%.", "By Löwdin's projections in the DFT code, Pt's d orbitals hold 9.04 electrons, and dxy + dx²−y² − (dxz + dyz)/2 − dz² is +0.01, with z along the axis of Vzz. These counts move charge from anions to cations, so they compare only between sites with like neighbours, and to about 0.03 electron. A positive imbalance makes Vzz more positive, but uneven p orbitals, which aren't counted, often outweigh it.", "The gradient at Pt is what is left of large parts that cancel.", "At Sc1 and Sc2, a coarser mesh of k-points may change the gradient by up to a quarter, or by 0.04 × 10²¹ V/m² where it is small."]}, "run_times": {"this_property": ["r²SCAN single point with electric field gradients (6 atoms, 3,380 k-points): 71 s on 4 vCPUs (Intel Xeon).", "r²SCAN single point with electric field gradients on a coarser k-mesh as a check (6 atoms, 1,568 k-points): 44 s on 4 vCPUs (Intel Xeon).", "r²SCAN single point (6 atoms, 768 k-points): 23 s on 4 vCPUs (Intel Xeon).", "Together these used 9.2 vCPU-minutes."]}}